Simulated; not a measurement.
{"formula": "BaHo2PdO5", "space_group": "P4/mbm", "property": "lattice thermal conductivity", "of": {"temperature_K": 300}, "method": {"name": "the phonons' Boltzmann equation with three-phonon, four-phonon and isotope scattering, and wave-like tunnelling between branches, on forces from r²SCAN", "program": "Our DFT code, phono3py 4.13 and FourPhonon 1.3, with our own scripts for the force constants", "known_error": "In our test of r²SCAN near 300 K on 44 crystals that are bonded in three dimensions, it lay typically 13% above single crystals' measured values and 50% above polycrystals', and one in ten was off by a factor of 2."}, "notes": ["The conductivity is a mean over directions, for the perfect lattice as it is at 0 K, whether or not that survives to this temperature.", "The force constants were fitted to the forces in 66 randomly displaced supercells, with Born charges found by perturbation theory in our DFT code with r²SCAN.", "The strongest bonds set the cubic forces' share, which says little of a loosely held atom.", "The carriers' medians are weighted by the heat that each mode carries, and that of the free path needn't be the product of the other two. These medians follow whichever modes still carry the heat, so more scattering can raise them.", "Branches are counted from the lowest at each wavevector.", "The phonons' mesh has 441 wavevectors, and a listed mode's share of the heat is that of all its equivalent wavevectors together. The modes nearest Γ also stand for the longer waves that the mesh misses, so their shares, and those of the lowest frequencies, depend on the mesh.", "Tunnelling between branches is in the conductivity, and is left out of the shares of the heat and of the medians.", "The 4f levels of Ho, which scatter phonons and hold heat in a real crystal, are left out.", "Wavevectors q are in the reciprocal axes of the conventional cell.", "Our tests of these vibrations against measurement had no crystal with a partly filled 4f shell in the core.", "The remaining notes are on the crystal's structure and ground state.", "Ho is calculated as trivalent, with its 4f electrons held in the core, so their moment and levels are left out. Its PAW file is pslibrary's, regenerated with an added f projector that was set by agreement with VASP.", "The gap in r²SCAN is usually too narrow, but the 4f levels that are left out, above all Pr's and Tb's, can really lie inside a wide gap, and make the real one narrower still."], "values": {"conductivity_W_per_m_K": 3.2, "conductivity_by_axis_W_per_m_K": {"a": 2.8, "b": 2.8, "c": 3.8}, "isotopically_pure_conductivity_W_per_m_K": 3.2, "conductivity_in_100_nm_grains_W_per_m_K": 2.6, "conductivity_by_axis_within_one_100_nm_grain_W_per_m_K": {"a": 2.4, "b": 2.4, "c": 3.1}, "frequency_below_which_heat_is_carried_in_100_nm_grains_cm-1": {"50%": 81, "90%": 343}, "percent_of_heat_by_the_lowest_three_branches_in_100_nm_grains": 48, "lattice_thermal_diffusivity_mm2_per_s": 1.2, "isochoric_heat_capacity_MJ_per_m3_K": 2.53, "heat_carriers": {"median_free_path_nm": 10, "median_speed_km_per_s": 2.5, "median_lifetime_ps": 4.4, "percent_of_heat_capacity_that_carries_half_the_heat": 1.5}, "frequency_below_which_heat_is_carried_cm-1": {"50%": 62, "90%": 303}, "percent_of_heat_by_frequency_cm-1": {"0 to 50": 38, "50 to 100": 27, "100 to 150": 12, "150 to 200": 6, "200 to 250": 4, "250 to 300": 2, "300 to 350": 2, "350 to 400": 2, "400 to 450": 2, "over 450": 4}, "percent_of_heat_by_branch": {"1": 16, "2": 22, "3": 19, "4": 3, "5": 3, "6": 1, "7 to 54": 36}, "modes_that_carry_the_most_heat": [{"branch": 3, "at": "q = (0, 0, 1/9)", "equivalent_wavevectors": 2, "frequency_cm-1": 37, "speed_km_per_s": 5.6, "lifetime_ps": 33, "percent_of_heat": 4.8}, {"branch": 3, "at": "q = (1/7, 0, 1/9)", "equivalent_wavevectors": 8, "frequency_cm-1": 49, "speed_km_per_s": 4.8, "lifetime_ps": 9.8, "percent_of_heat": 4.1}, {"branch": 2, "at": "q = (1/7, 0, 1/9)", "equivalent_wavevectors": 8, "frequency_cm-1": 30, "speed_km_per_s": 3.0, "lifetime_ps": 25, "percent_of_heat": 4.0}, {"branch": 3, "at": "q = (1/7, 0, 0)", "equivalent_wavevectors": 4, "frequency_cm-1": 37, "speed_km_per_s": 4.9, "lifetime_ps": 13, "percent_of_heat": 3.4}, {"branch": 2, "at": "q = (1/7, 0, 0)", "equivalent_wavevectors": 4, "frequency_cm-1": 23, "speed_km_per_s": 3.0, "lifetime_ps": 28, "percent_of_heat": 2.8}, {"branch": 3, "at": "q = (1/7, 1/7, 1/9)", "equivalent_wavevectors": 8, "frequency_cm-1": 62, "speed_km_per_s": 4.6, "lifetime_ps": 6.8, "percent_of_heat": 2.3}, {"branch": 1, "at": "q = (1/7, 0, 1/9)", "equivalent_wavevectors": 8, "frequency_cm-1": 28, "speed_km_per_s": 2.8, "lifetime_ps": 16, "percent_of_heat": 2.2}, {"branch": 2, "at": "q = (1/7, 1/7, 1/9)", "equivalent_wavevectors": 8, "frequency_cm-1": 38, "speed_km_per_s": 2.9, "lifetime_ps": 16, "percent_of_heat": 2.2}], "heat_capacity_weighted_anharmonic_linewidth_percent_of_frequency": 3.2, "cubic_forces_at_classical_thermal_displacements_percent_of_harmonic": 15, "four_phonon_percent_of_heat_carrying_phonons_scattering": 8, "tunnelling_percent_of_conductivity": 15}, "structure": {"cell": {"a": 6.48, "c": 5.847}, "sites": [["Ba", "2a", 0, 0, 0], ["Ho", "4h", 0.1731, 0.6731, 0.5], ["Pd", "2d", 0, 0.5, 0], ["O", "2b", 0, 0, 0.5], ["O", "8k", 0.3592, 0.8592, 0.2603]], "relaxed_in": "r²SCAN", "starting_structure": "a measured one from the Crystallography Open Database"}, "ground_state": {"method": "r²SCAN", "program": "our DFT code", "energy_above_hull_meV_per_atom": 3, "magnetic_order_without_4f_moments": "none"}, "notes_on_the_results": {"notes": ["The conductivity would be 8% higher without four-phonon scattering, and unchanged in the relaxation-time approximation.", "Our own correction for the longest sound waves, which phono3py's mesh samples poorly, gives 11% of the conductivity.", "The grains' walls are taken to scatter every phonon. The conductivity in grains includes 0.46 W/(m K) of tunnelling, which was calculated again with the walls' scattering added to the modes' widths. The values by axis within one grain include tunnelling.", "Tunnelling isn't calculated again for the mean values without four-phonon scattering and with one isotope of each element, but is held at 0.46 W/(m K).", "By the fitted force constants, the lowest optical mode at Γ is 71 cm⁻¹, moving the atoms mostly perpendicular to c, with 100% of its kinetic energy on Ho; and the lowest mode of the waves that double the cell, at X, is 65 cm⁻¹, moving the atoms mostly along c, with 43% of its kinetic energy on Ba and 43% on Ho. A mode can be low because its atoms are heavy, so these shares needn't show which atom is held most loosely.", "A separate calculation of its harmonic spectrum, by frozen waves, found no imaginary mode at its own wavevectors."]}, "run_times": {"this_property": ["Drawing of randomly displaced supercells: 2 s on 4 vCPUs (AMD EPYC).", "Our DFT code, r²SCAN single point, 64 runs: from 9 s (72 atoms, 4 k-points) to 30 s (90 atoms, 2×2×2 k-mesh) on 16 vCPUs (AMD EPYC), summing to 16 min.", "Our DFT code, r²SCAN single point, 6 runs (54 atoms): from 17 s (4 k-points) to 29 s (6 k-points) on 4 vCPUs (AMD EPYC), summing to 2.4 min.", "Our DFT code, r²SCAN DFPT permittivity and Born charges with their ground state (18 atoms, 54 k-points, 96-point k-mesh for the field's response in a reduced basis): 1.9 min on 16 vCPUs (AMD EPYC).", "phono3py and FourPhonon, phonon Boltzmann transport with three-phonon scattering and randomly sampled four-phonon processes, after a fit of force constants to given forces (18 atoms, 441 three-phonon q-points): 4.0 min on 16 vCPUs (AMD EPYC).", "Together these used 6.1 vCPU-hours."]}}